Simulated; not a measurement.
{"formula": "Sc2PdGa2", "space_group": "C2/m", "property": "relaxed structure and formation energy", "method": {"name": "r²SCAN", "program": "dft", "known_error": "On alloys and other crystals with few anions or none in our tests, it missed measured formation enthalpies by 0.05 eV per atom and volumes by 1.5% on average. Its competing phases and elements may have used any of our builds. Put on one zero, their energies agreed within 0.13 meV per atom in nine of ten, but about one magnetic run in fifty ended in another state."}, "notes": ["A learned potential took the relaxation's first steps, and DFT finished it. No distortion of lower symmetry was looked for, except any that an order of spins or orbitals brings, so the crystal may be unstable against one.", "The hull is built from a list of measured and predicted phases of these elements, in the same method. Most of those were relaxed by a learned potential and then loosely by DFT, which in a few left the potential's cell as it was.", "In our tests the cohesive energies of 22 transition metals missed by 0.4 eV per atom on average, and a compound carries its elements' errors in proportion.", "The states at the Fermi level are averaged over about 0.1 eV.", "A label such as Sc1 counts that element's sites, in the structure's order.", "The formation energy is relative to hcp Sc (ferromagnetic in r²SCAN, unlike the real metal; the moments lower that metal by about 40 meV per Sc atom), fcc Pd (ferromagnetic in r²SCAN, unlike the real metal; the moments lower that metal by about 10 meV per Pd atom) and α-Ga."], "structure": {"cell": {"a": 10.16, "b": 4.152, "c": 9.826, "beta": 116.3}, "sites": [["Sc", "4i", 0.0048, 0, 0.3271], ["Sc", "4i", 0.1806, 0, 0.1109], ["Pd", "4i", 0.2794, 0, 0.6595], ["Ga", "4i", 0.3609, 0, 0.4405], ["Ga", "4i", 0.4676, 0, 0.1116]], "relaxed_in": "r²SCAN", "before_relaxation": {"source": "a calculated one from the Alexandria database", "space_group": "C2/m", "cell": {"a": 10.223, "b": 4.215, "c": 9.745, "beta": 116.1}, "sites": [["Sc", "4i", 0.004, 0, 0.3273], ["Sc", "4i", 0.179, 0, 0.109], ["Pd", "4i", 0.2789, 0, 0.6605], ["Ga", "4i", 0.3609, 0, 0.4388], ["Ga", "4i", 0.4655, 0, 0.1128]]}}, "values": {"formation_energy_eV_per_atom": -0.788, "energy_above_hull_meV_per_atom": 21, "cohesive_energy_eV_per_atom": 4.35, "band_gap_eV": 0.0, "states_at_fermi_level_per_eV_per_atom": 0.53, "unenhanced_sommerfeld_coefficient_mJ_per_K2_per_mol_of_atoms": 1.24, "density_g_per_cm3": 6.0, "volume_Å3_per_atom": 18.58, "magnetic_order": "none", "dimensions_of_bonding": 3, "is_polar": false, "nearest_neighbours_Å": {"Pd–Ga": 2.46, "Ga–Ga": 2.54, "Sc–Ga": 2.87}, "neighbours": {"Sc1": "7 Ga at 2.87 to 3.28 Å, 4 Pd (1 at 2.95, 2 at 2.98 and 1 at 3.22 Å) and 4 Sc (1 at 3.33, 1 at 3.44 and 2 at 3.67 Å)", "Sc2": "6 Ga (3 at 2.91, 1 at 2.93 and 2 at 3.00 Å), 2 Pd at 2.96 Å and 6 Sc at 3.33 to 3.71 Å", "Pd": "4 Ga (2 at 2.46, 1 at 2.56 and 1 at 2.63 Å) and 6 Sc at 2.95 to 3.22 Å", "Ga1": "3 Pd (2 at 2.46 and 1 at 2.63 Å), 1 Ga at 2.54 Å and 6 Sc at 2.93 to 3.28 Å", "Ga2": "1 Ga at 2.55 Å, 1 Pd at 2.56 Å (Ga–Ga–Pd 102°) and 7 Sc (2 at 2.87, 3 at 2.91 and 2 at 3.00 Å)"}, "shortest_distances_of_other_pairs_Å": {"Pd–Pd": 3.58}, "lowest_mixture_of_other_formulas": [{"formula": "ScPdGa", "space_group": "Pnma", "share_of_atoms": 0.6, "formation_energy_eV_per_atom": -0.892, "structure_is_from": "the Materials Project"}, {"formula": "ScGa", "space_group": "Cmcm", "share_of_atoms": 0.4, "formation_energy_eV_per_atom": -0.683, "structure_is_from": "the Materials Project"}], "energy_above_that_mixture_meV_per_atom": 21}, "notes_on_the_results": {"notes": ["Another structure of this formula, one from OQMD in space group P4/mbm, lies 8 meV per atom below the crystal. That structure has a formation energy of −0.796 eV per atom and 18.0 Å³ per atom, and is listed with 10 atoms in its primitive cell. On its own mesh of k-points, that structure's gap is zero in r²SCAN.", "No lower state came from starting with parallel or opposed spins."]}, "run_times": {"relaxation_and_ground_state": ["The learned potential PET-MAD, first guess at the structure, which DFT may not use (10 atoms): 10 s on 4 vCPUs (Intel Xeon).", "r²SCAN single point, 3 runs (10 atoms): from 12 s (200 k-points, light settings) to 18 s (64 k-points, spin-polarised) on 4 vCPUs (AMD EPYC), summing to 43 s.", "r²SCAN single point, 9 runs: from 7 s (10 atoms, 200 k-points, spin-polarised, light settings) to 21 s (20 atoms, 100 k-points, spin-polarised, light settings) on 16 vCPUs (AMD EPYC), summing to 1.8 min.", "r²SCAN relaxation (10 atoms, 240 k-points, 7 steps): 17 s on 16 vCPUs (AMD EPYC).", "r²SCAN single point with band energies (10 atoms, 288 k-points, bands at 346 k-points): 15 s on 16 vCPUs (AMD EPYC).", "Together these used 40 vCPU-minutes."]}}